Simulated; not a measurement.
{"material": "VZn₃ on 6H-SiC(000-1)", "family": "contacts to silicon carbide", "design": {"semiconductor": "6H-SiC", "face": "(000-1)", "contact": "VZn3"}, "name": "VZn₃ on 6H-SiC(000-1)", "semiconductor": "6H-SiC", "semiconductor_face": "(000-1)", "contact": "VZn3", "contact_structure": "relaxed from COD 1527225", "contact_space_group": "Pm-3m", "spin": "none, so any magnetic order is left out", "terminating_element": null, "segregated_element": null, "method": "Periodic cells of alternating semiconductor and contact, each with two interfaces and its own orientation of the contact, which takes the strain. The learned potential PET-MAD chose each cell's endings and arrangement. Our DFT code then relaxed all but the semiconductor's middle in r²SCAN (PAW, 480 eV). A barrier joins r²SCAN's Fermi level to the bulk's HSE06 band edges through the electrostatic potential in that middle, with spin–orbit coupling in the valence edge. It is the named face's, and the interface energy is the mean of that face's and the opposite one's. The interface energy is against the bulk semiconductor and the strained contact, whose strain energy is the learned potential's, at the chemical potentials given, which are in the middle of any range that is left free, and against the pure element for any added atoms. That with no reservoir has each cell at the potentials that favour it least, of those that the two crystals allow. A relaxation has settled once its forces are under 0.12 eV/Å and the next step promises under 0.03 eV, or once they are under 0.35 eV/Å and two steps have gained under 0.03 eV.", "check_against_measurements": {"summary": "This method failed its comparison with measurements on such contacts. Against 8 published barriers of cleanly laid or reacted contacts on bare 6H-SiC, it was 0.39 eV off (root mean square), and 0.18 eV too high on average. Seven more, on oxygen-covered 3C-SiC, were 0.71 eV too low. Over all 15, the difference between two contacts was 0.51 eV off, which is worse than the 0.41 eV of predicting none, and had the right sign in only 12 of 23 pairs that differ by 0.2 eV or more. Most compounds, and interface energies, are unchecked. The calculated gaps are 0.11 to 0.14 eV under the measured ones in Hara's thesis (Kyoto University). So these values are this method's, and aren't known to be a real contact's.", "properties": {}}, "notes": ["on this polar face the barrier is rough, as the potential's slope in the semiconductor's middle is followed in a straight line to the face", "every interface is clean and at 0 K; the search lets the outer 3 to 4 Å of each crystal mix, which for a reactive metal can take up most or all of the contact, as that may be only 11 Å thick", "the search is short and can miss the lowest arrangement, and the barriers have no image lowering or band bending", "the k-mesh is shifted to leave out the zone's centre, so states at a band's very edge aren't sampled; a negative barrier means that the Fermi level lies in the band, and its size is rough", "VASP supplied the band edges' small steps from the k-mesh to the true extrema, and the spin–orbit shift", "the search could add or remove outer atoms, so the element that meets the contact needn't be the one that usually ends this face"], "electron_barrier_eV": 1.3, "hole_barrier_eV": 1.61, "hse06_band_gap_eV": 2.91, "interface_energy_J_per_m2": 1.61, "interface_energy_with_no_reservoir_J_per_m2": 1.78, "values_are": "means over the cells", "cells_without_a_result": 0, "barrier_standard_error_eV": 0.44, "barrier_standard_error_is": "from these cells' scatter", "chemical_potentials_against_the_elements_eV": {"Si": -0.36, "C": -0.36, "V": -0.17, "Zn": -0.06}, "cells": [{"contact_face": "(111)", "contact_strains_percent": [-0.3, -0.3], "area_angstrom2": 24.6, "formula": "C27Si27V7Zn21", "electron_barrier_eV": 1.74, "hole_barrier_eV": 1.17, "interface_energy_J_per_m2": 1.54, "rough_electron_barrier_at_the_opposite_face_eV": 0.79, "k_mesh": [6, 6, 1], "largest_force_eV_per_angstrom": 0.042, "relaxation_settled": true, "thickest_mixed_layer_angstrom": 0.0, "contact_atoms": 28, "contact_atoms_over_3.6_angstrom_from_the_semiconductors": 20, "structure_from_the_learned_potential": {"lattice_angstrom": [[4.615, 2.664, 0.0], [-4.615, 2.664, 0.0], [1.529, 0.89, 37.997]], "species": ["V", "Zn", "Zn", "Zn", "Zn", "Zn", "Zn", "V", "Si", "Si", "Si", "C", "C", "C", "Si", "Si", "Si", "C", "C", "C", "Si", "Si", "Si", "C", "C", "C", "Si", "Si", "Si", "C", "C", "C", "Si", "Si", "Si", "C", "C", "C", "Si", "Si", "Si", "C", "C", "C", "Si", "Si", "Si", "C", "C", "C", "Si", "Si", "Si", "C", "C", "C", "Si", "Si", "Si", "C", "C", "C", "V", "Zn", "Zn", "Zn", "V", "Zn", "Zn", "Zn", "V", "Zn", "Zn", "Zn", "V", "Zn", "Zn", "Zn", "V", "Zn", "Zn", "Zn"], "cartesian_positions_angstrom": [[-1.523, 0.89, -14.897], [0.785, 2.24, -14.795], [-1.51, 3.545, -14.793], [0.767, 4.88, -14.793], [2.363, 2.232, -12.704], [-0.013, 0.928, -12.704], [-2.31, 2.185, -12.7], [0.012, 3.555, -12.392], [0.006, 1.762, -10.384], [-3.067, 1.791, -10.385], [3.059, 1.78, -10.385], [-0.002, 3.555, -9.82], [3.077, 3.555, -9.742], [1.537, 0.89, -9.73], [0.0, 3.555, -7.889], [3.076, 3.554, -7.862], [-3.076, 3.555, -7.86], [-1.532, 2.669, -7.254], [-0.001, 5.325, -7.253], [1.533, 2.67, -7.252], [-1.534, 2.668, -5.352], [0.001, -0.004, -5.352], [1.536, 2.669, -5.352], [1.539, 0.889, -4.726], [-1.537, 0.889, -4.725], [0.0, 3.553, -4.718], [1.538, 0.888, -2.831], [-1.538, 0.888, -2.831], [0.0, 3.553, -2.831], [0.0, 1.776, -2.204], [1.538, 4.441, -2.204], [-1.538, 4.441, -2.204], [0.0, 1.776, -0.317], [1.538, 4.441, -0.317], [-1.538, 4.441, -0.317], [-1.538, 2.664, 0.307], [0.0, 0.0, 0.307], [1.538, 2.664, 0.307], [-1.538, 2.664, 2.2], [0.0, 0.0, 2.2], [1.538, 2.664, 2.2], [0.0, 1.776, 2.831], [1.538, 4.441, 2.831], [-1.538, 4.441, 2.831], [0.001, 1.774, 4.721], [1.539, 4.438, 4.72], [-1.538, 4.438, 4.721], [1.539, 0.884, 5.349], [-1.538, 0.886, 5.349], [0.001, 3.55, 5.349], [-3.078, 3.547, 7.24], [0.001, 3.549, 7.24], [-1.54, 0.885, 7.239], [-0.006, -0.002, 7.862], [1.539, 2.654, 7.862], [-1.535, 2.663, 7.862], [1.54, 2.638, 9.763], [-0.019, 0.006, 9.763], [-1.519, 2.672, 9.763], [0.037, 3.566, 10.382], [-3.078, 3.507, 10.383], [-1.572, 0.907, 10.384], [-3.068, 1.773, 12.109], [-0.672, 3.194, 12.343], [1.576, 1.652, 12.342], [3.732, 3.14, 12.343], [-1.533, 4.438, 14.474], [-3.849, 3.09, 14.433], [0.793, 3.11, 14.433], [-1.543, 1.791, 14.433], [0.005, 1.776, 16.616], [0.008, 4.442, 16.632], [2.311, 3.111, 16.632], [-2.304, 3.108, 16.633], [-3.07, 1.776, 18.8], [1.545, 1.778, 18.811], [-0.764, 3.111, 18.812], [-0.765, 0.446, 18.812], [-1.533, 4.442, 21.013], [-1.542, 1.778, 20.982], [-3.834, 3.103, 20.983], [0.778, 3.122, 20.983]]}, "structure_relaxed_in_r2scan": {"lattice_angstrom": [[4.615, 2.664, 0.0], [-4.615, 2.664, 0.0], [1.545, 0.892, 37.98]], "species": ["V", "Zn", "Zn", "Zn", "Zn", "Zn", "Zn", "V", "Si", "Si", "Si", "C", "C", "C", "Si", "Si", "Si", "C", "C", "C", "Si", "Si", "Si", "C", "C", "C", "Si", "Si", "Si", "C", "C", "C", "Si", "Si", "Si", "C", "C", "C", "Si", "Si", "Si", "C", "C", "C", "Si", "Si", "Si", "C", "C", "C", "Si", "Si", "Si", "C", "C", "C", "Si", "Si", "Si", "C", "C", "C", "V", "Zn", "Zn", "Zn", "V", "Zn", "Zn", "Zn", "V", "Zn", "Zn", "Zn", "V", "Zn", "Zn", "Zn", "V", "Zn", "Zn", "Zn"], "cartesian_positions_angstrom": [[-1.54, 0.887, -14.842], [0.769, 2.232, -14.789], [-1.528, 3.546, -14.787], [0.759, 4.877, -14.789], [2.355, 2.216, -12.697], [-0.016, 0.93, -12.699], [-2.334, 2.184, -12.698], [0.002, 3.555, -12.328], [0.011, 1.746, -10.393], [-3.053, 1.801, -10.393], [3.048, 1.785, -10.392], [0.002, 3.553, -9.84], [3.078, 3.554, -9.738], [1.54, 0.89, -9.718], [0.002, 3.553, -7.893], [3.078, 3.553, -7.863], [-3.075, 3.553, -7.855], [-1.529, 2.668, -7.252], [0.0, 5.321, -7.252], [1.534, 2.67, -7.252], [-1.533, 2.667, -5.351], [-0.0, -0.005, -5.352], [1.535, 2.668, -5.352], [1.539, 0.888, -4.728], [-1.538, 0.888, -4.726], [0.001, 3.553, -4.719], [1.538, 0.888, -2.831], [-1.538, 0.888, -2.831], [0.0, 3.553, -2.831], [0.0, 1.776, -2.204], [1.538, 4.441, -2.204], [-1.538, 4.441, -2.204], [0.0, 1.776, -0.317], [1.538, 4.441, -0.317], [-1.538, 4.441, -0.317], [-1.538, 2.664, 0.307], [0.0, 0.0, 0.307], [1.538, 2.664, 0.307], [-1.538, 2.664, 2.2], [0.0, 0.0, 2.2], [1.538, 2.664, 2.2], [0.0, 1.776, 2.831], [1.538, 4.441, 2.831], [-1.538, 4.441, 2.831], [0.0, 1.776, 4.723], [1.538, 4.44, 4.722], [-1.538, 4.44, 4.723], [1.538, 0.886, 5.346], [-1.54, 0.888, 5.346], [0.001, 3.552, 5.346], [-3.076, 3.55, 7.239], [0.002, 3.552, 7.239], [-1.539, 0.887, 7.239], [-0.004, 0.001, 7.857], [1.539, 2.657, 7.857], [-1.533, 2.666, 7.857], [1.537, 2.639, 9.759], [-0.019, 0.012, 9.76], [-1.517, 2.673, 9.76], [0.032, 3.567, 10.378], [-3.078, 3.516, 10.379], [-1.568, 0.905, 10.377], [-3.082, 1.781, 12.105], [-0.683, 3.2, 12.335], [1.568, 1.66, 12.338], [3.723, 3.143, 12.335], [-1.536, 4.445, 14.466], [-3.848, 3.094, 14.429], [0.787, 3.117, 14.429], [-1.549, 1.791, 14.428], [0.005, 1.779, 16.611], [0.007, 4.443, 16.632], [2.309, 3.116, 16.631], [-2.307, 3.108, 16.631], [-3.071, 1.779, 18.812], [1.544, 1.779, 18.809], [-0.762, 3.11, 18.81], [-0.761, 0.448, 18.81], [-1.532, 4.444, 21.006], [-1.536, 1.78, 20.989], [-3.838, 3.106, 20.991], [0.779, 3.116, 20.99]]}}, {"contact_face": "(100)", "contact_strains_percent": [-0.3, -4.1], "area_angstrom2": 41.0, "formula": "C40Si45V12Zn36", "electron_barrier_eV": 0.85, "hole_barrier_eV": 2.06, "interface_energy_J_per_m2": 1.68, "rough_electron_barrier_at_the_opposite_face_eV": 1.51, "k_mesh": [6, 4, 1], "largest_force_eV_per_angstrom": 0.089, "relaxation_settled": true, "thickest_mixed_layer_angstrom": 0.0, "contact_atoms": 48, "contact_atoms_over_3.6_angstrom_from_the_semiconductors": 36, "structure_from_the_learned_potential": {"lattice_angstrom": [[4.615, 2.664, 0.0], [-6.153, 5.329, 0.0], [3.35, -2.117, 37.901]], "species": ["V", "V", "V", "Zn", "Zn", "Zn", "Zn", "Zn", "Zn", "Zn", "Zn", "Zn", "Si", "Si", "Si", "Si", "Si", "C", "C", "C", "C", "C", "Si", "Si", "Si", "Si", "Si", "C", "C", "C", "C", "C", "Si", "Si", "Si", "Si", "Si", "C", "C", "C", "C", "C", "Si", "Si", "Si", "Si", "Si", "C", "C", "C", "C", "C", "Si", "Si", "Si", "Si", "Si", "C", "C", "C", "C", "C", "Si", "Si", "Si", "Si", "Si", "C", "C", "C", "C", "C", "Si", "Si", "Si", "Si", "Si", "C", "C", "C", "C", "C", "Si", "Si", "Si", "Si", "Si", "C", "C", "C", "C", "C", "Si", "Si", "Si", "Si", "Si", "V", "V", "V", "Zn", "Zn", "Zn", "Zn", "Zn", "Zn", "Zn", "Zn", "Zn", "V", "V", "V", "Zn", "Zn", "Zn", "Zn", "Zn", "Zn", "Zn", "Zn", "Zn", "V", "V", "V", "Zn", "Zn", "Zn", "Zn", "Zn", "Zn", "Zn", "Zn", "Zn"], "cartesian_positions_angstrom": [[0.248, 3.888, -14.833], [3.844, 3.001, -14.825], [-3.333, 4.772, -14.815], [1.534, 1.665, -14.76], [-1.038, 6.103, -14.756], [-2.045, 2.562, -14.738], [-1.534, 4.356, -12.847], [-0.183, 2.062, -12.846], [-2.911, 6.614, -12.838], [-5.126, 5.101, -12.814], [2.044, 3.525, -12.79], [0.781, 5.638, -12.748], [0.003, 1.792, -10.412], [-3.084, 7.09, -10.407], [-1.531, 4.444, -10.406], [1.537, 4.441, -10.408], [-4.642, 4.432, -10.402], [3.085, 3.548, -9.774], [-3.08, 3.562, -9.769], [1.532, 0.89, -9.757], [0.006, 3.563, -9.752], [-1.544, 6.212, -9.742], [3.078, 3.554, -7.881], [0.004, 3.557, -7.874], [-3.078, 3.556, -7.876], [-4.617, 6.217, -7.872], [-1.54, 6.218, -7.865], [-1.538, 2.666, -7.255], [1.54, 2.667, -7.25], [-3.079, 5.329, -7.248], [-0.001, 0.002, -7.247], [0.002, 5.331, -7.246], [-3.077, 5.329, -5.352], [-1.538, 2.665, -5.356], [0.001, 5.33, -5.352], [-0.0, 0.001, -5.352], [1.54, 2.665, -5.354], [1.538, 0.889, -4.719], [-3.076, 3.552, -4.719], [-1.539, 6.217, -4.719], [3.077, 3.554, -4.72], [0.0, 3.552, -4.721], [1.538, 0.888, -2.831], [-3.077, 3.553, -2.831], [-1.538, 6.217, -2.831], [3.077, 3.553, -2.831], [0.0, 3.553, -2.831], [0.0, 1.776, -2.204], [-4.615, 4.441, -2.204], [-3.077, 7.105, -2.204], [1.538, 4.441, -2.204], [-1.538, 4.441, -2.204], [0.0, 1.776, -0.317], [-4.615, 4.441, -0.317], [-3.077, 7.105, -0.317], [1.538, 4.441, -0.317], [-1.538, 4.441, -0.317], [-3.077, 5.329, 0.307], [-1.538, 2.664, 0.307], [0.0, 5.329, 0.307], [0.0, 0.0, 0.307], [1.538, 2.664, 0.307], [-3.077, 5.329, 2.2], [-1.538, 2.664, 2.2], [0.0, 5.329, 2.2], [0.0, 0.0, 2.2], [1.538, 2.664, 2.2], [0.0, 1.776, 2.831], [-4.615, 4.441, 2.831], [-3.077, 7.105, 2.831], [1.538, 4.441, 2.831], [-1.538, 4.441, 2.831], [0.006, 1.772, 4.704], [-4.624, 4.435, 4.717], [-3.072, 7.097, 4.724], [1.537, 4.444, 4.704], [-1.54, 4.447, 4.726], [1.538, 0.876, 5.347], [-3.088, 3.556, 5.342], [-1.534, 6.22, 5.411], [3.079, 3.556, 5.321], [0.004, 3.546, 5.331], [3.068, 3.569, 7.185], [0.005, 3.532, 7.201], [-3.096, 3.555, 7.215], [-4.619, 6.204, 7.227], [-1.528, 6.22, 7.341], [1.563, 2.638, 7.804], [-1.56, 2.693, 7.807], [-3.09, 5.315, 7.894], [-0.021, 0.059, 7.907], [0.031, 5.268, 7.91], [1.744, 2.576, 9.679], [-1.716, 2.767, 9.688], [0.45, 4.824, 9.738], [-0.401, 0.514, 9.739], [-3.086, 5.314, 9.786], [0.014, 2.657, 11.349], [-2.759, 7.058, 11.459], [-3.378, 3.592, 11.477], [-1.17, 5.046, 11.518], [-4.962, 5.607, 11.537], [2.323, 3.996, 11.801], [-0.76, 6.656, 13.45], [1.726, 2.17, 13.468], [-1.699, 3.157, 13.469], [-3.063, 5.328, 13.47], [0.53, 4.472, 13.48], [-0.505, 0.851, 13.482], [-2.573, 7.091, 15.393], [-3.553, 3.557, 15.39], [0.014, 2.659, 15.416], [-4.872, 5.754, 15.394], [-1.254, 4.896, 15.395], [2.321, 3.993, 15.377], [-0.506, 0.877, 17.324], [-3.064, 5.325, 17.324], [0.533, 4.446, 17.323], [-0.756, 6.658, 17.322], [-1.778, 3.107, 17.326], [1.804, 2.217, 17.326], [-2.553, 7.098, 19.255], [-3.574, 3.549, 19.254], [0.014, 2.66, 19.248], [-4.861, 5.767, 19.253], [-1.266, 4.882, 19.253], [2.322, 3.993, 19.253], [-0.498, 0.885, 21.183], [-3.063, 5.322, 21.18], [0.525, 4.438, 21.182], [-0.756, 6.661, 21.184], [-1.777, 3.102, 21.184], [1.804, 2.218, 21.182]]}, "structure_relaxed_in_r2scan": {"lattice_angstrom": [[4.615, 2.664, 0.0], [-6.153, 5.329, 0.0], [3.367, -2.119, 37.884]], "species": ["V", "V", "V", "Zn", "Zn", "Zn", "Zn", "Zn", "Zn", "Zn", "Zn", "Zn", "Si", "Si", "Si", "Si", "Si", "C", "C", "C", "C", "C", "Si", "Si", "Si", "Si", "Si", "C", "C", "C", "C", "C", "Si", "Si", "Si", "Si", "Si", "C", "C", "C", "C", "C", "Si", "Si", "Si", "Si", "Si", "C", "C", "C", "C", "C", "Si", "Si", "Si", "Si", "Si", "C", "C", "C", "C", "C", "Si", "Si", "Si", "Si", "Si", "C", "C", "C", "C", "C", "Si", "Si", "Si", "Si", "Si", "C", "C", "C", "C", "C", "Si", "Si", "Si", "Si", "Si", "C", "C", "C", "C", "C", "Si", "Si", "Si", "Si", "Si", "V", "V", "V", "Zn", "Zn", "Zn", "Zn", "Zn", "Zn", "Zn", "Zn", "Zn", "V", "V", "V", "Zn", "Zn", "Zn", "Zn", "Zn", "Zn", "Zn", "Zn", "Zn", "V", "V", "V", "Zn", "Zn", "Zn", "Zn", "Zn", "Zn", "Zn", "Zn", "Zn"], "cartesian_positions_angstrom": [[0.239, 3.893, -14.828], [3.827, 3.001, -14.806], [-3.36, 4.78, -14.778], [1.517, 1.669, -14.746], [-1.061, 6.103, -14.731], [-2.055, 2.571, -14.735], [-1.541, 4.355, -12.846], [-0.197, 2.077, -12.843], [-2.937, 6.598, -12.809], [-5.198, 5.118, -12.759], [2.027, 3.532, -12.773], [0.746, 5.656, -12.731], [0.018, 1.789, -10.412], [-3.076, 7.083, -10.397], [-1.521, 4.449, -10.408], [1.552, 4.439, -10.414], [-4.648, 4.435, -10.392], [3.098, 3.545, -9.776], [-3.075, 3.564, -9.781], [1.539, 0.886, -9.746], [0.014, 3.561, -9.764], [-1.542, 6.207, -9.727], [3.087, 3.548, -7.88], [0.008, 3.556, -7.878], [-3.075, 3.557, -7.879], [-4.612, 6.215, -7.863], [-1.538, 6.213, -7.856], [-1.534, 2.665, -7.257], [1.545, 2.666, -7.246], [-3.076, 5.326, -7.235], [0.004, -0.002, -7.235], [0.007, 5.329, -7.241], [-3.076, 5.327, -5.348], [-1.536, 2.664, -5.358], [0.004, 5.328, -5.351], [0.001, 0.0, -5.348], [1.542, 2.665, -5.353], [1.54, 0.889, -4.715], [-3.074, 3.551, -4.716], [-1.536, 6.216, -4.716], [3.078, 3.554, -4.717], [0.002, 3.551, -4.718], [1.538, 0.888, -2.831], [-3.077, 3.553, -2.831], [-1.538, 6.217, -2.831], [3.077, 3.553, -2.831], [0.0, 3.553, -2.831], [0.0, 1.776, -2.204], [-4.615, 4.441, -2.204], [-3.077, 7.105, -2.204], [1.538, 4.441, -2.204], [-1.538, 4.441, -2.204], [0.0, 1.776, -0.317], [-4.615, 4.441, -0.317], [-3.077, 7.105, -0.317], [1.538, 4.441, -0.317], [-1.538, 4.441, -0.317], [-3.077, 5.329, 0.307], [-1.538, 2.664, 0.307], [0.0, 5.329, 0.307], [0.0, 0.0, 0.307], [1.538, 2.664, 0.307], [-3.077, 5.329, 2.2], [-1.538, 2.664, 2.2], [0.0, 5.329, 2.2], [0.0, 0.0, 2.2], [1.538, 2.664, 2.2], [0.0, 1.776, 2.831], [-4.615, 4.441, 2.831], [-3.077, 7.105, 2.831], [1.538, 4.441, 2.831], [-1.538, 4.441, 2.831], [0.007, 1.774, 4.704], [-4.625, 4.438, 4.718], [-3.072, 7.098, 4.725], [1.536, 4.446, 4.704], [-1.542, 4.448, 4.728], [1.539, 0.877, 5.345], [-3.091, 3.558, 5.341], [-1.534, 6.22, 5.409], [3.078, 3.558, 5.315], [0.004, 3.549, 5.328], [3.066, 3.575, 7.177], [0.003, 3.538, 7.199], [-3.093, 3.562, 7.221], [-4.618, 6.215, 7.231], [-1.535, 6.227, 7.346], [1.56, 2.645, 7.795], [-1.557, 2.702, 7.792], [-3.094, 5.322, 7.903], [-0.021, 0.069, 7.903], [0.025, 5.275, 7.909], [1.766, 2.668, 9.674], [-1.72, 2.659, 9.674], [0.453, 4.849, 9.729], [-0.418, 0.501, 9.732], [-3.092, 5.318, 9.799], [0.018, 2.669, 11.353], [-2.766, 7.057, 11.462], [-3.362, 3.588, 11.47], [-1.17, 5.028, 11.524], [-4.966, 5.62, 11.538], [2.326, 3.994, 11.852], [-0.757, 6.655, 13.455], [1.733, 2.156, 13.495], [-1.701, 3.166, 13.497], [-3.062, 5.324, 13.49], [0.528, 4.47, 13.516], [-0.497, 0.852, 13.518], [-2.568, 7.092, 15.398], [-3.559, 3.557, 15.399], [0.017, 2.662, 15.429], [-4.869, 5.755, 15.411], [-1.257, 4.895, 15.41], [2.323, 3.993, 15.395], [-0.503, 0.877, 17.329], [-3.062, 5.326, 17.329], [0.53, 4.444, 17.329], [-0.756, 6.658, 17.332], [-1.779, 3.105, 17.333], [1.807, 2.216, 17.336], [-2.549, 7.102, 19.263], [-3.574, 3.548, 19.255], [0.009, 2.661, 19.248], [-4.859, 5.768, 19.253], [-1.267, 4.883, 19.252], [2.321, 3.992, 19.253], [-0.5, 0.889, 21.186], [-3.069, 5.317, 21.174], [0.53, 4.439, 21.179], [-0.758, 6.658, 21.174], [-1.773, 3.101, 21.177], [1.8, 2.218, 21.17]]}}], "notes_on_the_results": {"notes": ["the search could add or remove atoms at the chemical potentials given, as if from a reservoir, and the interface energy includes what that gained; had the two crystals been their only source, with pure elements left over, the same cells would give 1.78 J/m², or less if those elements reacted in turn"]}, "run_times": ["structure search with the learned potential PET-MAD, 2 runs (82 to 133 atoms): 352 to 833 s each on 16 vCPUs (AMD EPYC).", "r²SCAN relaxation in our DFT code, 2 runs (82 to 133 atoms): 207 to 222 s each on 16 vCPUs (Intel Xeon).", "r²SCAN single point in our DFT code (82 atoms): 236 s on 16 vCPUs (Intel Xeon).", "r²SCAN single point in our DFT code (133 atoms): 161 s on 16 vCPUs (Intel Xeon)."]}